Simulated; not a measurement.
{"property": "formation energy and charge levels of a defect in a 2D semiconductor or insulator", "host": "monolayer MoTe₂ (2H)", "formula": "MoTe2", "defect": "Mn on a site of Te", "symbol": "Mn_Te", "series": ["Atoms on a site of Te, in monolayer MoTe₂, with what is put in changing", "Monolayers with Mn on the site of an anion, with the host changing"], "method": "Plane-wave PAW DFT in our DFT code, on a free-standing monolayer that repeats only in its plane, with no symmetry and no vibrations. r²SCAN+rVV10 made 96 rough relaxations in a cell of 36 sites at one k-point, from different sites, remade bonds, random moves and net spins, and from the lowest neutral shapes among 120 relaxations in a learned potential. The search had no starts from the learned potential PET-MAD. In 3,051 other cases its starts gave a neutral form over 0.1 eV (4% of a typical gap) below the other first starts' in 1.0%, and such a form of another defect in 2.4%. That test covered only neutral states. r²SCAN+rVV10 relaxed the lowest few at each charge in the main cell of 108 sites at Γ, and HSE06, which has no dispersion here, relaxed the lowest few of those, and each charge's shape at the next. r²SCAN+rVV10 also tried HSE06's lowest. rev-vdW-DF2 relaxed only r²SCAN+rVV10's lowest, or failing that HSE06's. Each of these three functionals has its own lattice, which is held. Forces were brought under 0.025 eV/Å. The charges from −2 to +2 were tried. The screened hybrid is a single point on HSE06's structure. It is r²SCAN with a share of exact exchange that follows the sheet's calculated screening, from 5% at short range to 100% at long range. Spin–orbit coupling is only in the values that name it, which are single points with any moment along the normal. Each listed charge's lowest state in the main cell was tested by our DFT code's search for lower electronic states. A charged cell is corrected to a lone defect by our own form of the dielectric-slab correction (after Komsa and others, Phys. Rev. X 4, 031044), with r²SCAN+rVV10's static polarisabilities and the far atoms' potentials.", "lab_check_and_known_error": "This kind missed its lab check for levels, sites and ionisation energies, and passed it for the type of doping. The levels were measured by tunnelling in Mo and W dichalcogenides on substrates, while these sheets are free, and are themselves uncertain by 0.1 to 0.35 eV. With spin–orbit shifts added, HSE06's one-electron levels missed 21 measured depths by 0.30 eV on average (14% of the gap, against a mark of 10%), mostly by being shallower, and ordered 87% of clearly different pairs rightly. Its charge transition levels missed 12 by 0.29 eV (15%), the screened hybrid's by 0.27 (14%), and both ordered only 55% rightly. HSE06 had the measured type of doping in 24 of 26 cases, and the site, shape or spin in 10 of 14, some of them measured on thicker crystals, and two hosts' ionisation energies missed by 3% on average. Before doubtful measurements were set aside those were 25 of 29, 10 of 15 and, for three hosts, 6%. No formation energy was checked against a measurement. In r²SCAN+rVV10, and mostly in Mo and W dichalcogenides, a cell about twice as large moved formation energies and levels by 0.02 eV on average (under 1% of the mean energy or gap), though a shallow carrier's can move by 0.2. In that functional VASP repeated 49 formation energies to 0.02 eV on average (0.7% of their mean size), and 99 levels to under 0.01 eV (0.3% of the gap). In 59 cases from across this kind, a search with three times the starts found an HSE06 state that was over 0.1 eV lower (4% of a typical gap) at 10 of 195 charges, by up to 0.85 eV, though at none in a Mo or W dichalcogenide.", "definitions": "A defect counts as named while its guests stay near their sites and no other atom leaves its own by most of a bond. Other defects of the same atoms, such as swaps, weren't searched in full. Charge transition levels are thermodynamic, between the lowest shapes and spins found at each charge, and include the weakly screened energy of charging a sheet in vacuum. Of the band gaps, only the screened hybrid's and G₀W₀'s have that energy too, so a level just beyond another method's edge (a negative depth) can be inside a free sheet's gap. The screened hybrid's depths can be a few tenths of an eV too large, as its gap is mostly wider than G₀W₀'s and lacks spin–orbit coupling. A substrate or a dielectric would narrow the gap, and make donors and acceptors shallower. A carrier spreads over the cell if its mean weight on the outer half of the atoms is over 60% of that on all. A charge that is only such a carrier isn't counted, and a method that doesn't hold a charge has no value for its levels. A defect that is positive at mid-gap acts as a donor, and one that is negative as an acceptor, while a neutral one may still be a deep trap. There two charges are given where a level lies within 0.1 eV, and a neutral defect's spread carrier counts as given up. The screening length is 2π times the in-plane polarisability. One-electron levels are Kohn–Sham eigenvalues above that method's valence band, aligned by the far atoms with no charge correction. They're among the ten bands on either side of the last filled one, less those that spread over the cell. Without spin or spin–orbit coupling each holds two electrons. HSE06's solid reservoirs have r²SCAN+rVV10's cells, which are scaled to its own minimum unless they hold layers, chains or molecules. In a limit that is rich in one of the host's elements, the monolayer sets the other's, and no further compound is considered. A method in which the monolayer is unstable against its elements has no such limits. Heights count from the bent sheet, and nearest atoms are in Å from the defect's middle, with z along the normal. Moments are Hirshfeld's. A small v is a vacancy.", "notes": ["The functionals differ over magnetic metals, and HSE06 suits them least, so formation energies from metallic Mn are less sure, though the levels don't rest on that. In HSE06, r²SCAN+rVV10 and rev-vdW-DF2 that metal has 4.0, 2.8 and 0.5 μB, and a cohesion of 2.3, 3.3 and 4.0 eV an atom.", "Mn_Te(+1) has opposed moments in HSE06, which favours them, so it may be a broken-symmetry stand-in for the true spin state. Its largest moment is 4.5 μB there, and 4.2 in r²SCAN+rVV10.", "Mn_Te(0) has opposed moments in HSE06, which favours them, so it may be a broken-symmetry stand-in for the true spin state. Its largest moment is 4.4 μB there, and 4.1 in r²SCAN+rVV10.", "Mn_Te(-1) has opposed moments in HSE06, which favours them, so it may be a broken-symmetry stand-in for the true spin state. Its largest moment is 4.5 μB there, and 4.2 in r²SCAN+rVV10.", "At the charge +2, HSE06 didn't hold a further hole at the defect.", "In HSE06 the level to the charge -2 lies well inside the conduction band, and isn't listed."], "host_values": {"lattice_constants_Å": {"HSE06": [3.512], "r²SCAN+rVV10": [3.54], "rev-vdW-DF2": [3.538]}, "bonds_in_HSE06_Å": {"Mo–Te": [2.7]}, "band_gap_eV": {"HSE06": 1.57, "screened hybrid": 1.9, "r²SCAN+rVV10": 1.17, "rev-vdW-DF2": 1.11, "r²SCAN+rVV10 with spin–orbit coupling": 1.04, "G₀W₀ from r²SCAN, on HSE06's structure": 1.67}, "valence_band_from_the_vacuum_eV": {"HSE06": -5.22, "screened hybrid": -5.4, "r²SCAN+rVV10": -5.08, "rev-vdW-DF2": -5.08, "r²SCAN+rVV10 with spin–orbit coupling": -4.95}, "static_screening_length_in_r²SCAN+rVV10_Å": 67.6, "carriers_trapped_by_the_perfect_sheet": {"about": "In the same cells and methods, the sheet with no defect was searched for a pair of holes or of electrons that traps itself, from joined atoms and broken bonds, and in HSE06 for a single carrier, from a few distortions. A positive depth means that they are lower trapped than in the band, and a negative one that the state is metastable. No barrier to trapping was calculated, and none of this was checked against a measurement.", "states": [{"carriers": "an electron", "structure_in_HSE06": "No bond is made or broken. The largest moment is 0.78 μB, on Mo.", "transition": "(0/-1)", "below_the_conduction_band_eV": {"HSE06": -0.06, "screened hybrid": 0.02}}, {"carriers": "two electrons", "structure_in_HSE06": "No bond is made or broken. The largest moment is 0.80 μB, on Mo.", "transition": "(0/-2)", "below_the_conduction_band_eV": {"HSE06": -0.33, "screened hybrid": -0.24}}]}, "formation_energy_eV_per_formula_unit": {"HSE06": -1.0, "r²SCAN+rVV10": -0.66, "rev-vdW-DF2": -0.53}}, "formation_energy_when_neutral_eV": {"from α-Mn and solid Te (P3_121)": {"HSE06": 1.76, "r²SCAN+rVV10": 2.17, "rev-vdW-DF2": 2.8}, "on the two limits": "They are lower bounds, since a guest's own compounds with the host's elements may form first, which can raise them by several eV.", "Mo-rich, with Mn from α-Mn": {"HSE06": 1.26, "r²SCAN+rVV10": 1.84, "rev-vdW-DF2": 2.53}, "Te-rich, with Mn from α-Mn": {"HSE06": 1.76, "r²SCAN+rVV10": 2.17, "rev-vdW-DF2": 2.8}}, "charge_with_the_Fermi_level_at_mid_gap": {"HSE06": "0", "screened hybrid": "0", "r²SCAN+rVV10": "0", "rev-vdW-DF2": "0"}, "charges_stable_within_the_gap": {"HSE06": [0, -1], "screened hybrid": [1, 0, -1]}, "charge_transition_levels": [{"transition": "(+1/0)", "from_the_vacuum_eV": {"HSE06": -5.26, "screened hybrid": -5.24, "r²SCAN+rVV10": -5.28, "rev-vdW-DF2": -5.25, "r²SCAN+rVV10 with spin–orbit coupling": -5.24}, "above_the_valence_band_eV": {"HSE06": -0.04, "screened hybrid": 0.16, "r²SCAN+rVV10": -0.21, "rev-vdW-DF2": -0.17, "r²SCAN+rVV10 with spin–orbit coupling": -0.29}, "below_the_conduction_band_eV": {"HSE06": 1.61, "screened hybrid": 1.74, "r²SCAN+rVV10": 1.38, "rev-vdW-DF2": 1.28, "r²SCAN+rVV10 with spin–orbit coupling": 1.33}}, {"transition": "(0/-1)", "from_the_vacuum_eV": {"HSE06": -3.85, "screened hybrid": -3.83, "r²SCAN+rVV10": -3.91, "rev-vdW-DF2": -3.96, "r²SCAN+rVV10 with spin–orbit coupling": -3.9}, "above_the_valence_band_eV": {"HSE06": 1.36, "screened hybrid": 1.57, "r²SCAN+rVV10": 1.17, "rev-vdW-DF2": 1.12, "r²SCAN+rVV10 with spin–orbit coupling": 1.05}, "below_the_conduction_band_eV": {"HSE06": 0.21, "screened hybrid": 0.34, "r²SCAN+rVV10": 0.01, "rev-vdW-DF2": -0.02, "r²SCAN+rVV10 with spin–orbit coupling": -0.01}}], "agreement_of_the_methods": "HSE06, r²SCAN+rVV10 and rev-vdW-DF2 agree on the sign of the formation energy from the elements, and span 1.04 eV, or 37% of the largest. HSE06, screened hybrid, r²SCAN+rVV10 and rev-vdW-DF2 agree on its charge at mid-gap. From the vacuum, the 4 functionals' (+1/0) levels span 0.04 eV, or 3% of HSE06's gap. From the vacuum, the 4 functionals' (0/-1) levels span 0.13 eV, or 8% of HSE06's gap.", "states": [{"charge": 1, "method": "HSE06", "net_spin_μB": 4, "structure": "One Mn lies 0.08 Å outwards and 0.22 Å sideways from a site of Te, with 3 Mo at 2.66, 2.80 and 2.82 Å and 2 Te at 3.23 and 3.25 Å.", "largest_moments_μB": ["Mn 4.46", "Mo -0.71", "Mo -0.15", "Mo 0.12", "Mo 0.09", "Mo 0.08", "Mo -0.08"], "Bader_charges_e": ["Mn +0.64"], "one_electron_levels_in_the_gap_eV": {"HSE06": ["1.13: up, empty, 63% on Mo, 28% on Te, 9% on Mn", "1.18: up, empty, 64% on Mo, 27% on Te, 9% on Mn", "0.63: down, empty, 59% on Mo, 31% on Te, 11% on Mn"], "r²SCAN+rVV10 with spin–orbit coupling": ["0.10: empty", "0.70: empty", "0.77: empty"]}, "charge_correction_eV": 0.67, "nearest_atoms": ["Mn 0.00 0.00 1.79", "Mo -0.02 -1.80 -0.17", "Mo -1.66 1.25 -0.12", "Mo 1.62 1.25 -0.12", "Te 1.69 -2.75 1.73", "Te -1.74 -2.75 1.73", "Te 3.37 0.23 1.72", "Te -3.41 0.23 1.72", "Te -1.71 3.19 1.75", "Te 1.67 3.20 1.75", "Te -0.02 0.21 -1.97"], "next_states_found": [{"higher_by_eV": {"HSE06": 0.11}, "net_spin_μB": 2, "structure": "One Mn lies 0.06 Å inwards from a site of Te, with 3 Mo at 2.71 (×2) and 2.74 Å. Its moments are opposed (a broken-symmetry state), so this isn't a true gap between multiplets."}, {"higher_by_eV": {"HSE06": 0.39}, "net_spin_μB": 6, "structure": "One Mn lies 0.15 Å outwards and 0.09 Å sideways from a site of Te, with 3 Mo at 2.80 Å. Its moments are opposed (a broken-symmetry state), so this isn't a true gap between multiplets."}]}, {"charge": 0, "method": "HSE06", "net_spin_μB": 3, "structure": "One Mn lies 0.05 Å inwards from a site of Te, with 3 Mo at 2.71 Å.", "largest_moments_μB": ["Mn 4.38", "Mo -0.62", "Mo -0.62", "Mo -0.62", "Mo 0.17", "Mo 0.17", "Mo 0.17"], "Bader_charges_e": ["Mn +0.60"], "one_electron_levels_in_the_gap_eV": {"HSE06": ["1.38 (×2): up, empty, 62% on Mo, 28% on Te, 10% on Mn"], "r²SCAN+rVV10 with spin–orbit coupling": ["0.89 (×2): empty"]}, "nearest_atoms": ["Mn 0.00 0.00 1.67", "Mo 0.00 -2.01 -0.14", "Mo 1.74 1.01 -0.14", "Mo -1.75 1.01 -0.14", "Te 1.72 -2.96 1.73", "Te -1.72 -2.96 1.73", "Te 3.43 0.00 1.73", "Te -1.71 2.98 1.73", "Te 1.71 2.98 1.73", "Te -3.43 0.00 1.73", "Te 0.00 0.01 -1.92"], "next_states_found": [{"higher_by_eV": {"HSE06": 0.46}, "net_spin_μB": 5, "structure": "One Mn lies 0.12 Å sideways from a site of Te, with 3 Mo at 2.69 (×2) and 2.92 Å. Its moments are opposed (a broken-symmetry state), so this isn't a true gap between multiplets."}, {"higher_by_eV": {"HSE06": 0.84}, "net_spin_μB": 1, "structure": "One Mn lies 0.05 Å inwards from a site of Te, with 3 Mo at 2.71 (×2) and 2.72 Å and 1 Te at 3.28 Å. Its moments are opposed (a broken-symmetry state), so this isn't a true gap between multiplets."}]}, {"charge": -1, "method": "HSE06", "net_spin_μB": 4, "structure": "One Mn lies 0.14 Å inwards and 0.09 Å sideways from a site of Te, with 3 Mo at 2.69 Å.", "largest_moments_μB": ["Mn 4.45", "Mo -0.76", "Mo 0.23", "Mo 0.23", "Mo -0.17", "Mo -0.16", "Mo 0.08"], "Bader_charges_e": ["Mn +0.60"], "one_electron_levels_in_the_gap_eV": {"HSE06": ["0.77: up, filled, 63% on Mo, 26% on Te, 11% on Mn", "1.54: up, empty, 68% on Mo, 24% on Te, 8% on Mn", "0.11 (×2): down, filled, 67% on Mo, 27% on Te, 6% on Mn"], "r²SCAN+rVV10 with spin–orbit coupling": ["0.09: filled", "0.66: filled", "1.02: empty"]}, "charge_correction_eV": 0.62, "nearest_atoms": ["Mn 0.00 0.00 1.58", "Mo 0.14 -2.05 -0.15", "Mo -1.71 1.15 -0.15", "Mo 1.82 1.05 -0.12", "Te -1.62 -2.93 1.73", "Te -3.34 0.07 1.73", "Te 3.49 0.01 1.73", "Te 1.76 3.02 1.73", "Te 0.06 0.03 -1.86", "Te -1.65 3.06 1.74", "Te 1.82 -2.95 1.74"], "next_states_found": [{"higher_by_eV": {"HSE06": 0.13}, "net_spin_μB": 2, "structure": "One Mn lies 0.36 Å inwards and 0.35 Å sideways from a site of Te, with 3 Mo at 2.63 (×2) and 2.79 Å and 3 Te at 3.12 and 3.16 (×2) Å. Its moments are opposed (a broken-symmetry state), so this isn't a true gap between multiplets."}, {"higher_by_eV": {"HSE06": 0.34}, "net_spin_μB": 6, "structure": "One Mn lies 0.05 Å inwards and 0.16 Å sideways from a site of Te, with 3 Mo at 2.65 and 2.79 (×2) Å and 1 Te at 3.32 Å."}]}], "lowest_neutral_shapes_of_the_search": [{"method": "r²SCAN+rVV10, roughly, in the small cell", "above_the_lowest_eV": 0.0, "net_spin_μB": 3, "structure": "One Mn lies 0.14 Å inwards and 0.05 Å sideways from a site of Te, with 3 Mo at 2.65 (×2) and 2.68 Å."}, {"method": "r²SCAN+rVV10, roughly, in the small cell", "above_the_lowest_eV": 0.5, "net_spin_μB": 5, "structure": "One Mn lies 0.22 Å sideways from a site of Te, with 3 Mo at 2.61, 2.67 and 2.93 Å and 1 Te at 3.24 Å."}, {"method": "r²SCAN+rVV10, roughly, in the small cell", "above_the_lowest_eV": 0.66, "net_spin_μB": 1, "structure": "One Mn lies 0.50 Å inwards and 0.44 Å sideways from a site of Te, with 3 Mo at 2.56 (×2) and 2.78 Å and 3 Te at 2.97, 3.11 and 3.14 Å."}, {"method": "r²SCAN+rVV10, roughly, in the small cell", "above_the_lowest_eV": 1.74, "net_spin_μB": 3, "structure": "One Mo lies 0.31 Å from the sheet's middle plane, in a hollow, with 1 Mn at 2.58 Å, 3 Mo at 2.59, 2.78 and 3.53 Å and 6 Te at 2.66, 2.72, 2.78, 2.96 (×2) and 3.19 Å. One Mn lies 1.10 Å along the normal and 1.18 Å sideways from a site of Mo, with 3 Mo at 2.58 and 2.93 (×2) Å and 4 Te at 2.59, 2.78, 2.80 and 3.10 Å. From it, that site's other neighbours are 2 Te at 3.88 and 4.61 Å. A site of Te is empty, and around it Mo–Mo is 3.09 Å, against 3.54 Å in the perfect sheet. Those two sites are 2.72 Å apart. Of the host's atoms, these have drawn together: Mo–Mo from 3.54 to 3.09 Å and Mo–Mo from 3.54 to 3.18 Å. The sheet bends by 0.2 Å across the cell."}], "run_times": ["r²SCAN+rVV10 single point in our DFT code (36 atoms): 14 s on 4 vCPUs (AMD EPYC).", "r²SCAN+rVV10 rough relaxations of the search, up to eight in turn, in our DFT code, 22 runs (36 atoms): 72 to 1,979 s each on 4 vCPUs (AMD EPYC 9755).", "relaxations with a learned potential, and not DFT (36 atoms): 2 s on one shared H100.", "r²SCAN+rVV10 single point in our DFT code, 6 runs (108 atoms): 43 to 265 s each on 16 vCPUs (AMD EPYC, AMD EPYC 9755, Intel Xeon 6975P-C).", "r²SCAN+rVV10 relaxation in our DFT code, 15 runs (108 atoms): 278 to 588 s each on 16 vCPUs (AMD EPYC 9755, Intel Xeon 6975P-C).", "HSE06 single point in our DFT code (108 atoms): 14 s on one H100.", "HSE06 relaxation in our DFT code, 22 runs (108 atoms): 20 to 49 s each on one H100.", "HSE06 search for a lower electronic state in our DFT code, 5 runs (108 atoms): 74 to 225 s each on one H100.", "r²SCAN+rVV10 search for a lower electronic state in our DFT code, 5 runs (108 atoms): 669 to 2,906 s each on 16 vCPUs (AMD EPYC 9755, Intel Xeon 6975P-C).", "screened hybrid single point in our DFT code (108 atoms): 31 s on one H200.", "screened hybrid single point with a search for a lower electronic state in our DFT code, 4 runs (108 atoms): 136 to 161 s each on one H100.", "rev-vdW-DF2 single point in our DFT code (108 atoms): 26 s on 16 vCPUs (AMD EPYC).", "rev-vdW-DF2 relaxation with a search for a lower electronic state in our DFT code, 4 runs (108 atoms): 370 to 506 s each on 16 vCPUs (AMD EPYC 9755).", "r²SCAN+rVV10 spin–orbit single point in our DFT code (108 atoms): 15 s on one H200.", "r²SCAN+rVV10 spin–orbit single point with a search for a lower electronic state in our DFT code, 4 runs (108 atoms): 50 to 66 s each on one H100."]}